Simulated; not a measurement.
{"reaction": "Si(NMe2)2(OH)2 → Si(NMe2)(OH)2 + NMe2", "what": "Loss of NMe2 from bis(dimethylamino)dihydroxysilane as a radical, in the gas", "ligands": {"NMe2": "dimethylamido", "OH": "hydroxo"}, "about": "Each species is calculated as one uncharged molecule in vacuum, in its lowest form found, whatever its form in a real solid, liquid or vapour. Molecules are chosen to fill series, and some have never been made.", "series": ["Loss of NMe2 from M(NMe2)2(OH)2 as a radical, in the gas", "Loss of X from Si(OH)2X2 as a radical, in the gas", "Loss of NMe2 from Si(NMe2)2Z2 as a radical, in the gas", "Loss of NMe2 from Si(NMe2)ₙ(OH)₄₋ₙ as a radical, in the gas"], "method": {"program": "The DFT code, in Gaussian basis sets, with all electrons and scalar relativity (X2C).", "structures": "Shapes, conformers and spins were searched with the learned potential OrbMol-v2. The lowest few of each spin were then relaxed in PBE0-D3(BJ), which also gave the harmonic vibrations. That used x2c-TZVPPall on C and H, and the energies' basis on other atoms.", "energies": "Single points on those structures, each with a search for lower electronic states, in x2c-TZVPPall (quadruple zeta from K on) with added diffuse functions, and with no counterpoise correction. Open shells are unrestricted, and so is a singlet where that lowers it. Each species has the spin that is lowest in ωB97M-V, which is the main method. ωB97M(2) is a double hybrid.", "CCSD(T)": "On restricted Hartree–Fock orbitals, in x2c-TZVPPall, plus MP2's change on going to x2c-QZVPPall with added diffuse functions. Hf to Hg instead have cc-pwCVTZ-PP and cc-pwCVQZ-PP, with core potentials. The valence is correlated, with any shells just under it, and the rest is frozen. It isn't extrapolated to a complete basis.", "thermal_terms": "An ideal gas at 1 bar, of rigid rotors with PBE0-D3(BJ)'s unscaled harmonic vibrations. The entropy of modes under about 100 cm⁻¹ is damped by Grimme's formula. Only one conformer counts, so entropies and free energies of floppy molecules are rough. All the methods share these terms, and the spin–orbit shift.", "charges_and_bond_orders": "Intrinsic charges and spin populations come from the DFT code's own form of intrinsic atomic orbitals, and bond orders are Wiberg–Mayer indices in similar orbitals.", "spin_orbit_coupling": "Only degenerate radicals' first-order lowering is counted, from their PBE0 orbitals, or for a free atom from the DFT code's built-in PBE atom."}, "check_against_measurements": "This reaction counts as unchecked, as the check had too few cases like it. On 36 measured main-group bond enthalpies (nearly all to H, halogens or alkyls, and none of them to Ga or In), ωB97M-V is off by a mean of 10 kJ/mol (3.1%), and passes the marks that were set beforehand.", "check_of_the_search": "Of 139 random reactions that were searched again, with 2.5 times the effort and other random starts, 0 of 263 species and 2 of 32 saddles came out over 4 kJ/mol lower. The largest fall in a barrier was 41 kJ/mol (13%). The reaction enthalpies moved by a mean of 0.1 kJ/mol (0.04%). That leaves out 1 whose repeat hadn't ended.", "products_less_reactants": {"enthalpy_at_298_K_kJ_per_mol": {"ωB97M-V": 425.1, "PBE0-D3(BJ)": 396.1, "r²SCAN-D4": 379.4, "ωB97M(2)": 425.2, "CCSD(T)": 423.5}, "agreement": "The 5 values agree on its sign. They span 46 kJ/mol, or 11% of ωB97M-V's.", "its_parts_kJ_per_mol": {"ωB97M-V electronic energy": 439.6, "spin–orbit shift": 0.0, "PBE0-D3(BJ) zero-point energy": -16.8, "heating to 298 K": 2.4}, "PBE0-D3(BJ)_entropy_at_298_K_J_per_mol_K": 194, "ωB97M-V_Gibbs_energy_at_1_bar_kJ_per_mol": {"298 K": 367, "500 K": 327, "700 K": 287}, "D3(BJ)_dispersion's_part_of_PBE0's_value_kJ_per_mol": 15.9}, "the_broken_bond_in_PBE0-D3(BJ)": {"ligand": "NMe2", "distances_Å": {"Si–N": 1.701}, "bond_order": 0.84, "relaxed_force_constant_N_per_m": 460, "ligand's_intrinsic_charge_e": -0.36, "ligand's_Bader_charge_e": -0.77, "electronic_energy_to_part_the_unrelaxed_fragments_kJ_per_mol": 425, "their_relaxation_afterwards_kJ_per_mol": {"the rest": -14, "the ligand": -2}}, "ceilings_on_the_rate": {"method": "A rough ceiling, as no path was searched: the equilibrium constant, times the rate at which the two products would rejoin if every collision of hard spheres 5 Å across did so, and at most kT/h. A barrier to rejoining, a change of spin or the need to line up makes the real rate lower, perhaps by powers of ten. It's the forward rate alone, in the high-pressure limit, so a small molecule at a reactor's pressure can be far slower, and a surface far faster. The rates aren't checked against measurements, and an error of 10 kJ/mol changes one 8-fold at 300 °C. The methods share their entropies, whose error can be tenfold too, and isn't in the spread.", "200 °C": {"log10_of_the_rate_per_s": {"ωB97M-V": -26.8, "PBE0-D3(BJ)": -23.6, "r²SCAN-D4": -21.8, "ωB97M(2)": -26.9, "CCSD(T)": -26.7}, "spread_across_methods_in_powers_of_ten": 5.1, "in_ωB97M-V": {"set_by": "the products' parting", "ΔH_kJ_per_mol": 424, "log10_of_the_prefactor_of_exp(−ΔH/RT)_per_s": 20.0}}, "300 °C": {"log10_of_the_rate_per_s": {"ωB97M-V": -18.7, "PBE0-D3(BJ)": -16.0, "r²SCAN-D4": -14.5, "ωB97M(2)": -18.7, "CCSD(T)": -18.5}, "spread_across_methods_in_powers_of_ten": 4.2, "in_ωB97M-V": {"set_by": "the products' parting", "ΔH_kJ_per_mol": 423, "log10_of_the_prefactor_of_exp(−ΔH/RT)_per_s": 19.9}}, "400 °C": {"log10_of_the_rate_per_s": {"ωB97M-V": -12.9, "PBE0-D3(BJ)": -10.7, "r²SCAN-D4": -9.4, "ωB97M(2)": -12.9, "CCSD(T)": -12.8}, "spread_across_methods_in_powers_of_ten": 3.6, "in_ωB97M-V": {"set_by": "the products' parting", "ΔH_kJ_per_mol": 422, "log10_of_the_prefactor_of_exp(−ΔH/RT)_per_s": 19.9}}}, "species": [{"species": "Si(NMe2)2(OH)2", "name": "bis(dimethylamino)dihydroxysilane", "formula": "C4H14N2O2Si", "spin": "singlet", "starts_relaxed": {"by the learned potential": 32, "by DFT, until clearly higher": 3}, "in_PBE0-D3(BJ)": {"bonds_to_the_centre": [{"ligand": "NMe2", "count": 2, "distances_Å": {"Si–N": 1.701}, "bond_order": 0.84, "relaxed_force_constant_N_per_m": 460, "ligand's_intrinsic_charge_e": -0.36}, {"ligand": "OH", "count": 2, "distances_Å": {"Si–O": 1.651}, "bond_order": 0.76, "relaxed_force_constant_N_per_m": 440, "ligand's_intrinsic_charge_e": -0.47}], "angles_degrees": {"N–Si–N": [110], "N–Si–O": [102, 116], "O–Si–O": [109]}, "centre's_charge_e": {"intrinsic": 1.65, "Bader": 3.21}, "dipole_moment_D": 0.34, "highest_filled_level_eV": -6.15, "orbital_gap_eV": 5.83, "zero_point_energy_kJ_per_mol": 512.3, "entropy_at_298_K_J_per_mol_K": 466, "strongest_harmonic_infrared_bands_[cm⁻¹,km/mol]": [[806, 196], [882, 205], [1041, 327], [2986, 328], [3019, 203]], "atoms_Å": "Si 0.000 0.000 0.000; C -2.110 1.053 1.506; N -0.817 1.198 0.889; C -0.158 2.439 1.212; H -2.570 0.112 1.211; H -2.043 1.077 2.603; H -2.779 1.870 1.204; H -0.765 3.300 0.904; H 0.802 2.506 0.699; H 0.027 2.535 2.291; C -0.011 1.558 -2.239; N 0.738 0.683 -1.372; C 2.052 0.363 -1.868; H -0.984 1.787 -1.803; H -0.179 1.108 -3.227; H 0.519 2.506 -2.396; H 2.647 1.275 -2.010; H 2.579 -0.279 -1.164; H 2.006 -0.150 -2.838; O 1.270 -0.738 0.756; H 1.055 -1.195 1.568; O -1.191 -1.108 -0.283; H -0.924 -1.883 -0.775"}}, {"species": "Si(NMe2)(OH)2", "name": "(dimethylamido)dihydroxosilicon", "formula": "C2H8NO2Si", "spin": "doublet", "⟨S²⟩_in_ωB97M-V": 0.752, "starts_relaxed": {"by the learned potential": 32, "by DFT, until clearly higher": 2}, "in_PBE0-D3(BJ)": {"bonds_to_the_centre": [{"ligand": "NMe2", "count": 1, "distances_Å": {"Si–N": 1.704}, "bond_order": 0.94, "relaxed_force_constant_N_per_m": 438, "ligand's_intrinsic_charge_e": -0.31}, {"ligand": "OH", "count": 2, "distances_Å": {"Si–O": 1.653}, "bond_order": 0.83, "relaxed_force_constant_N_per_m": 429, "ligand's_intrinsic_charge_e": -0.46}], "angles_degrees": {"N–Si–O": [105], "O–Si–O": [115]}, "centre's_charge_e": {"intrinsic": 1.22, "Bader": 2.38}, "centre's_intrinsic_spin_population": 0.69, "dipole_moment_D": 1.31, "highest_filled_level_eV": -5.24, "orbital_gap_eV": 3.49, "zero_point_energy_kJ_per_mol": 292.7, "entropy_at_298_K_J_per_mol_K": 380, "strongest_harmonic_infrared_bands_[cm⁻¹,km/mol]": [[804, 172], [817, 282], [1037, 131], [2999, 185], [3936, 213]], "atoms_Å": "Si 0.000 0.000 0.000; C -1.955 0.225 1.936; N -0.573 -0.027 1.605; C 0.180 -0.622 2.684; H -2.480 -0.696 2.220; H -2.473 0.675 1.091; H -2.020 0.919 2.781; H 0.184 0.046 3.553; H 1.213 -0.786 2.383; H -0.251 -1.580 3.001; O -0.828 1.228 -0.735; H -0.978 1.122 -1.674; O 1.629 0.251 0.127; H 2.162 -0.121 -0.576"}}, {"species": "NMe2", "name": "dimethylaminyl radical", "formula": "C2H6N", "smiles": "C[N]C", "spin": "doublet", "⟨S²⟩_in_ωB97M-V": 0.754}], "run_times": ["search over shapes, conformers and spins, with the learned potential OrbMol-v2, 3 runs (9 to 23 atoms): 11 to 64 s each on 4 vCPUs (AMD EPYC).", "PBE0-D3(BJ) relaxations and vibrations, in the DFT code (23 atoms): 210 s on 8 vCPUs (AMD EPYC).", "single points in four functionals, with PBE0's charges and bond orders, in the DFT code (23 atoms): 109 s on 8 vCPUs (AMD EPYC).", "PBE0-D3(BJ) relaxations and vibrations, in the DFT code, 2 runs (9 to 14 atoms): 16 to 179 s each on 4 vCPUs (AMD EPYC).", "single points in four functionals, with PBE0's charges and bond orders, in the DFT code, 2 runs (9 to 14 atoms): 31 to 94 s each on 4 vCPUs (AMD EPYC).", "CCSD(T) in a triple-zeta basis, and MP2 in a quadruple-zeta one, in the DFT code (23 atoms): 435 s on 32 vCPUs (AMD EPYC).", "CCSD(T) in a triple-zeta basis, and MP2 in a quadruple-zeta one, in the DFT code (14 atoms): 268 s on 16 vCPUs (AMD EPYC).", "CCSD(T) in a triple-zeta basis, and MP2 in a quadruple-zeta one, in the DFT code (9 atoms): 28 s on 8 vCPUs (AMD EPYC).", "PBE0-D3(BJ) single points of the two unrelaxed fragments, in the DFT code (14 atoms): 8 s on 8 vCPUs (AMD EPYC)."]}